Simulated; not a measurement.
{"formula": "CaY2Ag", "space_group": "P4mm", "property": "optical response and colour of a metal", "method": {"name": "r²SCAN", "program": "dft", "known_error": "In our tests on 21 metals, its reflectance near 633 nm missed the measured one by 4 percentage points in the median, but by 19 to 28 in copper, TiN and AuAl₂, and in an earlier test by 38 in VN."}, "notes": ["The spectrum is that of independent particles, without local fields or spin–orbit coupling. The free electrons' damping isn't calculated, but taken as 0.1 eV. The transitions between bands are smeared by 0.1 eV, and their lifetimes, which would smooth peaks and dips, are left out.", "A reflectance is a flat surface's at normal incidence, and the colour is that of its mirror reflection in daylight. They and ε are means over polarisations. The film is free-standing and has that mean ε, and the sunlight is AM1.5G. The sphere is far smaller than the wavelength, and a value for a range is a mean over photon energy.", "r²SCAN puts the filled d bands of Ag too high, so any transitions from them begin too low, in a true metal by some tenths of an eV. These are the figures of the magnetic order that is given, and can change much with that order. The plasma energy and colour can be far off if the moments are false.", "The lowest plasmon is taken as the first energy at which ε₁ rises through zero with an ε₂ under 2, or under 5 if that zero is sharp. The strongest peak of energy loss can lie far higher. Over 8 eV ε₁ often grazes zero, so the plasmon can be many eV wide, and another zero could have counted. Its energy hasn't been tested against measurement.", "The remaining notes are on the crystal's structure and ground state.", "r²SCAN can give a metal moments that are too large, or that the real one lacks, and can choose the wrong order."], "values": {"unscreened_plasma_energy_of_free_electrons_eV": 2.67, "least_unscreened_plasma_energy_over_polarisations_eV": 1.34, "polarisation_of_plasmon_and_onset": "across c", "lowest_plasmon_eV": 11.05, "interband_onset_eV": null, "reflectance_percent": {"450 nm": 51, "550 nm": 54, "633 nm": 54, "650 nm": 55}, "permittivity_at_633_nm": {"ε1": -4.0, "ε2": 14}, "interband_ε2": {"0.5 eV": 49, "0.75 eV": 43, "1 eV": 29, "1.25 eV": 24, "1.5 eV": 18, "2 eV": 13, "3 eV": 7.0, "5 eV": 3.6}, "plasmonic_quality_−ε1/ε2_at_633_nm": 0.29, "colour_CIELAB": {"L*": 78, "a*": -2, "b*": 2, "C*": 3}, "sunlight_absorbed_by_an_opaque_piece_percent": 43, "daylight_through_a_10_nm_film_percent": 34, "width_of_hyperbolic_range_eV": 0.0, "absorption_of_a_small_sphere_in_water_um2_per_um3": {"400 to 700 nm": 27, "700 to 1350 nm": 6.9}, "mean_interband_ε2_from_800_to_2500_nm": 32}, "structure": {"cell": {"a": 3.656, "c": 9.084}, "sites": [["Ca", "1a", 0, 0, 0], ["Y", "1a", 0, 0, 0.4002], ["Y", "1b", 0.5, 0.5, 0.6704], ["Ag", "1b", 0.5, 0.5, 0.2164]], "relaxed_in": "r²SCAN", "starting_structure": "a calculated one from the Alexandria database"}, "ground_state": {"method": "r²SCAN", "program": "dft", "energy_above_hull_meV_per_atom": 56, "magnetic_order": "ferromagnetic"}, "notes_on_the_results": {"notes": ["The free electrons' plasma energy is 2.67 eV (3.1 across c and 1.3 along c). The plasmon is given for light polarised across c, where the crystal conducts best. That polarisation's ε₁ first rises through zero at 5.31 eV, but with an ε₂ of 3.4 that is too damped to count as a plasmon. With such a loss a zero counts only if its width is under a fifth of its energy, and this one's width is more than that energy. The lowest zero that is sharp, or has little loss, is the plasmon at 11.05 eV.", "Up to 8 eV, the mean ε₂ of the transitions between bands has a local peak of 4.6 at 6.8 eV. For light polarised across c, the ε₂ of the transitions between bands is already over 1 at 0.3 eV, the lowest energy that is looked at, so no onset is given. A clear window, in which it stays under 1 just above the plasmon, is looked for only where the plasmon lies under 5 eV.", "At 633 nm, depending on the polarisation, it reflects 53% across c and 56% along c, a contrast of 3 points.", "Between 0.5 and 5 eV, a small sphere of it in water absorbs with its most prominent peak at 3.61 eV, where its cross-section for each volume is 81 μm² per μm³ and ε is −2.0 + 3.7i for the polarisation that absorbs most. The sphere's plasmon needs ε₁ near −3.5 and a small ε₂.", "From 0.3 eV, the lowest energy that is looked at, to 1.09 eV, ε₁ is negative for one polarisation and positive for another, and that is the widest of several such stretches. But to count as hyperbolic it has to be larger in size than ε₂ in both, and no such range is 0.05 eV wide. Within that stretch it comes nearest at 0.30 eV, where ε is −48 + 86i across c and 41 + 47i along c."]}, "run_times": {"this_property": ["r²SCAN single point with independent-particle optics (4 atoms, 1,800 k-points, 900-point k-mesh for the optics, 77 bands, k·p interpolation between the k-points, spin-polarised): 2.6 min on 4 vCPUs (AMD EPYC)."]}}